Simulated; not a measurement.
{"formula": "K3Bi5Cu2S10", "space_group": "Pnnm", "property": "band gap", "method": {"name": "HSE06, without phonons or spin–orbit coupling, but for the values that name the coupling", "program": "dft", "known_error": "In our tests on 56 compounds of Tl, Pb or Bi, HSE06 without spin–orbit coupling missed the measured gap by 0.5 eV on average, and was usually too wide."}, "notes": ["The change that spin–orbit coupling makes to the gap is from HSE06 made self-consistent with it.", "In our tests on 16 gaps under 4 eV, HSE06 with the coupling was 0.2 eV narrower than measured on average, and it can be 1 eV narrower in an ionic crystal.", "The remaining notes are on the crystal's structure and ground state.", "The ground state's band edges weren't searched for again with spin–orbit coupling, so its gap with that may be too wide. The ground state's two gaps alone don't show whether spin–orbit coupling has inverted the bands."], "structure": {"cell": {"a": 14.16, "b": 17.632, "c": 4.017}, "sites": [["K", "2a", 0, 0, 0], ["K", "4g", 0.4745, 0.2472, 0], ["Bi", "2c", 0, 0.5, 0], ["Bi", "4g", 0.2704, 0.6043, 0], ["Bi", "4g", 0.2794, 0.9029, 0], ["Cu", "4g", 0.2159, 0.2534, 0], ["S", "4g", 0.0935, 0.3589, 0], ["S", "4g", 0.1145, 0.1493, 0], ["S", "4g", 0.1994, 0.7652, 0], ["S", "4g", 0.34, 0.4622, 0], ["S", "4g", 0.3762, 0.0552, 0]], "relaxed_in": "r²SCAN+rVV10", "starting_structure": "a measured one from the Crystallography Open Database"}, "values": {"band_gap_eV": 1.58, "gap_type": "direct", "valence_top_at": "Γ", "conduction_bottom_at": "Γ", "least_direct_gap_eV": 1.58, "band_gap_with_spin_orbit_eV": 1.12, "least_direct_gap_with_spin_orbit_eV": 1.12}, "ground_state": {"method": "r²SCAN+rVV10", "program": "dft", "energy_above_hull_meV_per_atom": 4, "band_gap_eV": 0.83, "band_gap_with_spin_orbit_eV": 0.4, "magnetic_order": "none"}, "run_times": {"this_property": ["HSE06 single point with band energies, 2 runs (40 atoms): 40 s (6 k-points, bands at 3 k-points) and 42 s (10 k-points, bands at 2 k-points) on 32 vCPUs.", "HSE06+SOC single point (40 atoms, 10 k-points): 4.2 min on 32 vCPUs (Intel Xeon).", "Together these used 3.0 vCPU-hours."]}}